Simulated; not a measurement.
{"formula": "Y5Rh3", "space_group": "P4/ncc", "property": "Bader charges", "method": {"name": "r²SCAN, with Bader's analysis of the density", "program": "our DFT code", "known_error": "In our tests on over 100 crystals, our DFT code's and VASP's mean charges of an element differed by 0.01 e in the median, and by about 0.3 e at most, in perchlorates, where our DFT code's match a calculation with all the electrons."}, "notes": ["Sites are numbered by element in the order of the structure's list, and are given only where an element's atoms differ by 0.05 e or more.", "A Bader charge is not an oxidation state: in a salt it's usually smaller, and in an alloy it also counts how the atoms share the space.", "Our own script averages the atoms' charges, and gives any maximum of the density on a bond between two like atoms of a non-metal or metalloid to those atoms.", "Electrons between the atoms, as in an electride, count as an atom's unless the density has a maximum there."], "caution": "The crystal's structure or ground state is in some doubt; see the notes after the results.", "values": {"mean_charges_e": {"Y": 1.46, "Rh": -2.43}, "charges_of_unlike_sites_e": {"Y1": 1.26, "Y2": 1.5, "Rh1": -2.01, "Rh2": -2.63}, "mean_basin_volumes_Å3": {"Y": 17.5, "Rh": 33.8}}, "structure": {"origin_choice": 2, "cell": {"a": 10.897, "c": 6.374}, "sites": [["Y", "4b", 0.75, 0.25, 0], ["Y", "16g", 0.0417, 0.1603, 0.1135], ["Rh", "4c", 0.25, 0.25, 0.3648], ["Rh", "8f", 0.0963, 0.9037, 0.25]], "relaxed_in": "r²SCAN", "starting_structure": "a calculated one from the Alexandria database"}, "ground_state": {"method": "r²SCAN", "program": "our DFT code", "energy_above_hull_meV_per_atom": 0, "magnetic_order": "none"}, "notes_on_the_results": {"notes": ["The remaining notes are on the crystal's structure and ground state.", "Learned potentials relaxed some other structures of this formula and put them higher, and DFT didn't calculate them, so one may still be lower."]}, "run_times": {"this_property": ["Our DFT code, r²SCAN single point with Bader charges (32 atoms, 128 k-points): 31 s on 16 vCPUs (Intel Xeon)."]}}